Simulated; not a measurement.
{"formula": "Sr2MgWO6", "space_group": "I4/m", "property": "dielectric response", "method": {"name": "r²SCAN perturbation theory, at 0 K", "program": "dft", "known_error": "In our tests against measurements, in r²SCAN, electronic permittivities under 5, in transition metals' compounds, were typically 10% off (4 crystals), and static ones from 20 to 40 were 16% off (20, mostly measured at room temperature)."}, "notes": ["The indices and the reflectance, at normal incidence, hold well below the gap and above the vibrations, and the polarisability is by Clausius and Mossotti's relation. A single permittivity is a mean over directions, and the single index and the reflectance follow from the mean electronic permittivity. The principal indices are listed lowest first, and the birefringence is their spread.", "Tensors have x along a and y in the plane of a and b, and a Born tensor is that of the atom at its site's listed position, with a row for each direction of the field. An element's sites are numbered in the structure's order.", "The listed frequencies are harmonic, at Γ and transverse, with each degenerate set given once. Stability away from Γ wasn't calculated.", "The values leave out spin–orbit coupling.", "The remaining notes are on the crystal's structure and ground state.", "In a wide-gap oxide of Ti, V, Nb, Ta, Mo or W, the gap in r²SCAN is typically 0 to 15% below the measured edge of absorption, by our tests."], "caution": "Some of these results are doubtful; see the notes after them.", "structure": {"cell": {"a": 5.57, "c": 7.971}, "sites": [["Sr", "4d", 0, 0.5, 0.25], ["Mg", "2a", 0, 0, 0], ["W", "2b", 0, 0, 0.5], ["O", "4e", 0, 0, 0.259], ["O", "8h", 0.2237, 0.2946, 0]], "relaxed_in": "r²SCAN", "starting_structure": "a calculated one from the Materials Project"}, "values": {"static_permittivity": 20.9, "electronic_permittivity": 4.05, "ionic_permittivity": 16.9, "refractive_index": 2.01, "principal_refractive_indices": [2.009, 2.009, 2.02], "birefringence": 0.011, "reflectance_below_the_gap": 0.113, "electronic_polarisability_Å3_per_formula_unit": 14.9, "static_permittivity_tensor": [[22.0, 0, 0], [0, 22.0, 0], [0, 0, 18.8]], "electronic_permittivity_tensor": [[4.03, 0, 0], [0, 4.03, 0], [0, 0, 4.08]], "born_charges_e": [{"site": "Sr", "mean": 2.54, "tensor": [[2.5, -0.08, 0], [0.08, 2.5, 0], [0, 0, 2.62]]}, {"site": "Mg", "mean": 2.77, "tensor": [[2.77, 0.18, 0], [-0.18, 2.77, 0], [0, 0, 2.79]]}, {"site": "W", "mean": 6.71, "tensor": [[6.72, 0.07, 0], [-0.07, 6.72, 0], [0, 0, 6.69]]}, {"site": "O1", "mean": -2.42, "tensor": [[-1.79, -0.06, 0], [0.06, -1.79, 0], [0, 0, -3.68]]}, {"site": "O2", "mean": -2.43, "tensor": [[-3.11, -0.92, 0], [-0.93, -2.34, 0], [0, 0, -1.84]]}], "infrared_active_frequencies_cm-1": [130, 152, 250, 295, 301, 361, 366, 638, 642], "permittivity_that_each_adds": [5.97, 1.76, 0.47, 4.45, 2.74, 0.1, 0.38, 0.7, 0.32], "other_optical_frequencies_cm-1": [27, 137, 144, 160, 270, 453, 453, 606, 610, 853], "highest_polar_longitudinal_frequency_cm-1": 766}, "measured": ["The measured highest zone-centre phonon that isn't an LO mode is 857 cm⁻¹ (quoted by Andrews et al., Dalton Transactions, 2015).", "A measured frequency includes anharmonicity, which a harmonic one leaves out, and a mode that the measurement doesn't see can lie higher."], "ground_state": {"method": "r²SCAN", "program": "dft", "energy_above_hull_meV_per_atom": 0, "magnetic_order": "none"}, "notes_on_the_results": {"notes": ["Of the 16.9 that the ions add to the mean permittivity, 5.97 comes from the vibration at 130 cm⁻¹ (kinetic energy 62% Sr, 19% W and 18% O), 4.45 from that at 295 cm⁻¹ (64% O and 27% W) and 2.74 from that at 301 cm⁻¹ (69% O and 25% W). The polar vibrations' mean frequency, weighted by what each adds and taken over inverse squares, is 179 cm⁻¹.", "The lowest optical vibration's kinetic energy is 95% O, and the highest one's 100% O.", "The lowest vibration at Γ, at 27 cm⁻¹, is too near zero to tell whether the crystal would distort.", "The structure's symmetry forbids piezoelectricity."]}, "run_times": {"this_property": ["r²SCAN DFPT Γ-point phonons, permittivity and Born charges with their ground state (10 atoms, 4×4×4 k-mesh, 4×4×4 k-mesh for the field's response in a reduced basis): 64 s on 16 vCPUs (AMD EPYC)."]}}